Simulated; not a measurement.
{"material": "amorphous SiO₂/largely crystalline HfO₂ with an oxide layer of 75% Ac and 25% Eu", "family": "dipole layers between amorphous silica and largely crystalline hafnia", "design": {"dopant": "Eu", "codopant": "Ac", "share": 75}, "added_cations_1e14_per_cm2": {"Ac": 5.44, "Eu": 1.81}, "method": "Learned potentials made this structure. NEP89 quenched the two films, and PET-MAD relaxed them, and then, with every mass set to 25 u, melted the middle of the stack at 5000 K, held it at 3200 K for 4.5 ps, cooled it to 1400 K in 9 ps and then to 100 K, and relaxed it. r²SCAN in VASP at 420 eV (PAW, Γ point, dipole correction) then relaxed it for up to 12 steps, towards 0.12 eV/Å. Atoms tagged 0 stayed where the potentials put them, and those tagged 2 moved as one body. A threshold shift is the vacuum step of a blank, which is the same stack with a layer of HfO₂, less this stack's. The learned potential is poor for open 4f shells, so it melted Y in place of Eu, and only the DFT relaxation tells the two apart. There Eu is trivalent, with its 4f electrons held in the core, so their levels are left out of the gap. Our DFT code has no PAW file of Eu, Gd or Yb with 4f in the core, so VASP calculated these cells. The undoped ones are our DFT code's.", "check_against_measurements": "This method missed its check: for six elements, differences between mean shifts were 0.32 V off, where 0.25 was allowed and predicting no change gives 0.44. That supports a large change's direction, and not its size. The other quantities are unchecked. No measured shift was compared for Ac. No measured shift was compared for Eu.", "limits": "There is no silicon channel, gate metal or fixed charge, and the layer was put at the interface by hand. The potentials have no explicit long-range electrostatics. PET-MAD's energies favour large dipoles more than r²SCAN's do, so it probably exaggerates differences between layers. The slab's free faces can set its gap. The melt's height is fixed by an assumed volume for each oxide, which the added thickness mostly repeats.", "note": "This is one small glass. Its step scatters from glass to glass by 0.6 to 1.2 V, depending on the layer, so only the mean of many is a prediction. A state's shares are of its weight inside VASP's PAW spheres, and another division would give other shares.", "zero_of_the_shifts": "The blank only adds HfO₂ to HfO₂, which should shift nothing, yet its vacuum step lies 0.26 ± 0.05 V from that of the stack with no layer, for an unknown cause. So the zero of these shifts is unsure by about that much, and those from the blank were mostly more negative than the measured ones.", "threshold_shift_of_all_cells_V": {"mean": -0.591, "standard_error": 0.068, "cells": 127, "mean_from_the_stack_with_no_layer": -0.326}, "r2SCAN": {"vacuum_step_hafnia_less_silica_eV": -0.287, "slab_gap_eV": 3.858, "highest_filled_state_shares": {"Si": 0.0, "O": 0.92, "Hf": 0.01, "Ac": 0.04, "Eu": 0.03}, "lowest_empty_state_shares": {"Si": 0.0, "O": 0.13, "Hf": 0.83, "Ac": 0.01, "Eu": 0.03}, "threshold_shift_V": -0.109, "largest_force_left_eV_per_angstrom": 0.091, "dopants": {"Ac": {"effective_coordination_number": 6.7, "oxygen_bond_angstrom": 2.577, "share_of_its_oxygens_on_Si": 0.52, "share_of_its_oxygens_on_Hf": 0.52}, "Eu": {"effective_coordination_number": 5.78, "oxygen_bond_angstrom": 2.324, "share_of_its_oxygens_on_Si": 0.4, "share_of_its_oxygens_on_Hf": 0.5}}, "Si_O_Si_bridges": 42, "oxygens_on_one_Si": 12, "O_O_bonds": 0}, "structure_from_the_learned_potentials": {"cell_angstrom": [10.5, 10.5, 31.0], "elements": "Si O O Si Si Si Si O O Si Si O Si O O O O O O Si O O Si O O O O Si O Si O Si O O O O O O Si O O O Si O Si O Si Si O Si O Si Si O O Si O O O O O O O Si O Si O O O O O O O O O O Hf O O O O O O Hf Hf O Hf Hf Hf Hf O Hf O O Hf Hf Hf O O O O O O Hf Hf O O O O O O O Hf O O Hf O O O O O Hf O Hf O O O O O O O Hf O Hf O Hf Hf O O O Hf O Hf Hf O O Ac Ac Ac O Eu Ac O O Eu O O Ac O O Ac O O O", "tags": "11100111110010101000110110011010100010101011100001110010100110110111010111121121121111111211121121112122112111212211122121112212122112112111221111111111111111111111", "positions_angstrom": [[1.137, 2.722, 13.69], [9.776, 5.222, 15.646], [1.442, 6.017, 11.654], [3.596, 3.694, 6.812], [5.059, 10.08, 8.632], [6.115, 2.937, 14.954], [3.662, 7.318, 14.3], [9.665, 10.011, 12.623], [7.281, 1.155, 12.526], [0.014, 6.443, 11.045], [6.963, 6.134, 8.399], [6.933, 4.547, 8.69], [9.546, 9.457, 11.122], [4.485, 0.013, 5.421], [5.89, 3.249, 13.38], [4.47, 0.942, 7.936], [2.217, 1.656, 13.06], [0.477, 1.61, 8.079], [4.698, 9.013, 7.484], [1.615, 8.083, 7.271], [4.134, 6.485, 15.67], [10.235, 5.957, 9.54], [4.222, 6.594, 6.765], [0.295, 3.302, 12.424], [8.643, 3.651, 10.789], [10.227, 4.294, 7.421], [6.672, 10.283, 8.798], [3.943, 9.008, 11.136], [3.511, 4.833, 10.718], [5.058, 1.201, 6.418], [8.555, 3.841, 13.609], [3.952, 9.093, 6.02], [2.958, 10.045, 11.949], [4.401, 7.62, 5.484], [2.312, 8.982, 6.062], [0.42, 6.954, 7.198], [8.736, 8.614, 15.235], [8.428, 6.353, 7.697], [3.03, 3.625, 9.713], [5.656, 6.439, 7.507], [10.062, 10.44, 9.938], [4.059, 3.789, 8.359], [3.21, 1.207, 11.855], [3.06, 2.187, 10.549], [7.447, 3.336, 9.708], [4.502, 2.638, 5.968], [7.608, 0.792, 7.899], [0.862, 3.185, 7.896], [8.03, 2.126, 8.771], [6.897, 7.955, 11.116], [1.895, 3.763, 14.656], [3.032, 6.138, 11.559], [9.959, 5.845, 7.937], [2.048, 3.235, 6.796], [7.994, 9.095, 10.801], [10.395, 0.1, 8.333], [6.786, 6.977, 9.823], [1.39, 3.783, 9.323], [3.802, 5.15, 6.163], [4.054, 9.878, 9.815], [4.593, 8.637, 14.349], [8.996, 0.065, 7.47], [6.88, 2.066, 20.725], [6.126, 2.166, 12.157], [0.916, 9.347, 8.072], [9.336, 4.011, 12.224], [6.208, 2.876, 10.687], [3.31, 7.569, 10.835], [6.688, 1.162, 6.583], [9.511, 5.668, 12.085], [2.917, 7.122, 7.68], [7.238, 7.381, 12.569], [4.029, 5.692, 20.81], [4.071, 0.567, 21.517], [1.569, 3.623, 21.091], [6.815, 0.372, 25.579], [0.576, 4.019, 19.335], [9.818, 7.62, 17.787], [8.745, 6.148, 23.938], [7.539, 5.45, 20.623], [4.347, 3.151, 21.094], [10.009, 4.108, 23.197], [4.765, 1.258, 12.258], [7.988, 8.624, 17.222], [3.854, 4.192, 19.337], [0.569, 3.344, 17.39], [2.879, 0.732, 19.89], [6.03, 6.748, 20.553], [0.31, 2.457, 22.202], [5.342, 5.948, 24.448], [7.502, 7.632, 19.151], [5.599, 2.383, 22.536], [6.531, 8.544, 21.473], [3.655, 9.54, 24.406], [7.052, 10.398, 20.859], [10.4, 6.021, 22.669], [7.681, 7.726, 23.232], [5.959, 4.226, 18.699], [4.309, 0.779, 18.229], [6.408, 4.399, 15.682], [6.727, 4.95, 25.422], [1.908, 10.072, 16.542], [0.447, 7.649, 23.702], [5.575, 9.991, 24.388], [2.676, 7.292, 19.93], [9.209, 7.671, 21.75], [7.489, 2.815, 23.489], [6.155, 6.359, 22.632], [4.771, 6.878, 18.729], [2.092, 5.375, 19.074], [2.067, 2.611, 23.323], [10.451, 5.531, 20.741], [2.819, 0.683, 23.151], [6.14, 8.019, 24.558], [8.271, 2.351, 18.069], [9.322, 6.823, 19.643], [2.916, 9.279, 19.305], [6.46, 0.404, 22.771], [4.701, 4.235, 23.425], [0.686, 7.987, 19.945], [3.588, 6.68, 24.95], [3.011, 4.249, 22.395], [3.042, 7.941, 21.793], [0.865, 9.091, 18.137], [8.623, 9.406, 23.85], [9.967, 0.94, 23.293], [3.776, 4.361, 17.273], [8.98, 2.535, 25.528], [2.167, 7.594, 17.667], [1.916, 5.774, 22.916], [4.535, 1.426, 23.975], [9.364, 0.877, 19.073], [7.372, 10.422, 18.88], [8.257, 1.064, 24.409], [2.568, 2.635, 19.035], [10.271, 9.463, 22.602], [8.381, 4.191, 24.623], [9.035, 10.377, 20.908], [1.449, 0.831, 21.488], [9.705, 2.651, 20.315], [2.538, 7.807, 23.706], [1.534, 9.738, 23.454], [7.746, 3.714, 19.628], [5.416, 5.602, 17.022], [6.472, 9.825, 16.446], [4.905, 2.132, 15.686], [7.997, 6.132, 14.435], [1.518, 5.685, 16.275], [0.464, 9.64, 14.522], [6.833, 7.002, 16.554], [6.316, 1.288, 17.387], [4.128, 8.938, 17.024], [2.084, 7.662, 14.571], [0.267, 1.785, 14.753], [9.312, 3.142, 15.909], [10.381, 8.041, 11.128], [5.51, 8.792, 11.537], [6.884, 9.793, 13.842], [3.763, 6.296, 13.012], [0.854, 0.478, 19.036], [2.59, 2.082, 16.58], [9.218, 4.891, 18.715], [7.375, 1.991, 15.424], [9.56, 10.124, 17.466]]}, "structure_after_r2SCAN": {"cell_angstrom": [10.5, 10.5, 31.0], "elements": "Si O O Si Si Si Si O O Si Si O Si O O O O O O Si O O Si O O O O Si O Si O Si O O O O O O Si O O O Si O Si O Si Si O Si O Si Si O O Si O O O O O O O Si O Si O O O O O O O O O O Hf O O O O O O Hf Hf O Hf Hf Hf Hf O Hf O O Hf Hf Hf O O O O O O Hf Hf O O O O O O O Hf O O Hf O O O O O Hf O Hf O O O O O O O Hf O Hf O Hf Hf O O O Hf O Hf Hf O O Ac Ac Ac O Eu Ac O O Eu O O Ac O O Ac O O O", "tags": "11100111110010101000110110011010100010101011100001110010100110110111010111121121121111111211121121112122112111212211122121112212122112112111221111111111111111111111", "positions_angstrom": [[1.119, 2.665, 13.533], [9.847, 5.251, 15.517], [1.495, 6.028, 11.624], [3.596, 3.694, 6.812], [5.059, 10.08, 8.632], [6.123, 2.943, 14.777], [3.731, 7.31, 14.183], [9.522, 9.994, 12.565], [7.304, 1.188, 12.289], [0.065, 6.459, 11.032], [6.963, 6.134, 8.399], [6.933, 4.547, 8.69], [9.541, 9.441, 11.067], [4.485, 0.013, 5.421], [5.875, 3.273, 13.21], [4.47, 0.942, 7.936], [2.192, 1.574, 12.942], [0.477, 1.61, 8.079], [4.698, 9.013, 7.484], [1.615, 8.083, 7.271], [4.204, 6.48, 15.546], [10.263, 5.984, 9.526], [4.222, 6.594, 6.765], [0.269, 3.235, 12.268], [8.582, 3.7, 10.742], [10.227, 4.294, 7.421], [6.672, 10.283, 8.798], [3.968, 8.962, 11.083], [3.527, 4.762, 10.714], [5.058, 1.201, 6.418], [8.566, 3.824, 13.535], [3.952, 9.093, 6.02], [2.964, 9.967, 11.913], [4.401, 7.62, 5.484], [2.312, 8.982, 6.062], [0.42, 6.954, 7.198], [8.777, 8.574, 15.14], [8.428, 6.353, 7.697], [3.032, 3.582, 9.702], [5.656, 6.439, 7.507], [10.104, 10.46, 9.936], [4.059, 3.789, 8.359], [3.214, 1.131, 11.773], [3.053, 2.118, 10.47], [7.411, 3.333, 9.675], [4.502, 2.638, 5.968], [7.608, 0.792, 7.899], [0.862, 3.185, 7.896], [8.03, 2.126, 8.771], [6.931, 7.965, 11.044], [1.887, 3.725, 14.461], [3.088, 6.1, 11.507], [9.959, 5.845, 7.937], [2.048, 3.235, 6.796], [8.062, 9.011, 10.575], [10.395, 0.1, 8.333], [6.752, 6.926, 9.818], [1.39, 3.783, 9.323], [3.802, 5.15, 6.163], [4.018, 9.872, 9.778], [4.634, 8.642, 14.207], [8.996, 0.065, 7.47], [6.968, 2.048, 20.516], [6.098, 2.16, 12.02], [0.916, 9.347, 8.072], [9.331, 4.004, 12.151], [6.115, 2.876, 10.555], [3.383, 7.51, 10.743], [6.688, 1.162, 6.583], [9.561, 5.662, 12.046], [2.917, 7.122, 7.68], [7.315, 7.482, 12.512], [4.046, 5.627, 20.624], [4.138, 0.542, 21.3], [1.65, 3.643, 20.886], [6.9, 0.368, 25.344], [0.628, 4.02, 19.147], [9.856, 7.644, 17.683], [8.83, 6.144, 23.704], [7.562, 5.443, 20.416], [4.417, 3.114, 20.891], [10.094, 4.104, 22.962], [4.762, 1.215, 12.182], [8.033, 8.629, 17.079], [3.885, 4.154, 19.14], [0.627, 3.344, 17.233], [2.922, 0.704, 19.682], [6.073, 6.757, 20.37], [0.409, 2.457, 21.986], [5.428, 5.945, 24.213], [7.541, 7.649, 19.015], [5.677, 2.375, 22.306], [6.617, 8.543, 21.295], [3.74, 9.536, 24.172], [7.16, 10.375, 20.66], [10.488, 6.012, 22.454], [7.767, 7.723, 22.998], [6.015, 4.163, 18.516], [4.304, 0.75, 18.047], [6.457, 4.376, 15.548], [6.812, 4.946, 25.187], [1.932, 10.011, 16.376], [0.532, 7.645, 23.468], [5.66, 9.987, 24.153], [2.718, 7.25, 19.728], [9.274, 7.651, 21.546], [7.574, 2.811, 23.254], [6.235, 6.348, 22.413], [4.809, 6.86, 18.591], [2.133, 5.356, 18.875], [2.152, 2.608, 23.088], [10.496, 5.516, 20.541], [2.904, 0.679, 22.916], [6.226, 8.015, 24.324], [8.339, 2.364, 17.901], [9.356, 6.816, 19.471], [2.936, 9.258, 19.146], [6.546, 0.4, 22.536], [4.786, 4.231, 23.19], [0.744, 7.974, 19.823], [3.674, 6.676, 24.716], [3.095, 4.248, 22.177], [3.198, 7.917, 21.593], [0.925, 9.075, 17.984], [8.709, 9.402, 23.615], [10.053, 0.936, 23.059], [3.829, 4.354, 17.107], [9.065, 2.532, 25.293], [2.203, 7.566, 17.552], [2.001, 5.77, 22.681], [4.62, 1.422, 23.74], [9.438, 0.875, 18.868], [7.464, 10.428, 18.705], [8.342, 1.06, 24.174], [2.62, 2.616, 18.852], [10.362, 9.456, 22.37], [8.466, 4.187, 24.389], [9.138, 10.351, 20.7], [1.527, 0.839, 21.283], [9.797, 2.636, 20.124], [2.624, 7.803, 23.471], [1.619, 9.734, 23.22], [7.808, 3.713, 19.437], [5.471, 5.577, 16.874], [6.531, 9.823, 16.314], [4.891, 2.159, 15.494], [8.049, 6.168, 14.356], [1.608, 5.65, 16.104], [0.518, 9.598, 14.356], [6.862, 6.995, 16.478], [6.325, 1.335, 17.246], [4.188, 8.912, 16.869], [2.145, 7.622, 14.422], [0.266, 1.73, 14.602], [9.325, 3.147, 15.767], [10.452, 8.063, 11.139], [5.553, 8.814, 11.422], [6.972, 9.878, 13.75], [3.871, 6.262, 12.92], [0.925, 0.479, 18.836], [2.594, 2.036, 16.396], [9.258, 4.888, 18.538], [7.353, 1.937, 15.206], [9.622, 10.122, 17.298]]}, "run_times": ["melt and quench of 2 cells with the learned potential PET-MAD, 64 runs (164 atoms): 3,180 to 7,196 s each on 4 vCPUs (AMD EPYC).", "r²SCAN relaxation in VASP, 128 runs (164 atoms): 1,221 to 12,076 s each on 16 vCPUs (AMD EPYC, Intel Xeon).", "HSE06 single point in VASP, 4 runs (164 atoms): 1,514 to 2,201 s each on 16 vCPUs (AMD EPYC)."]}